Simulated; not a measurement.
{"formula": "KYSiS4", "space_group": "P2_1", "property": "infrared spectrum", "method": {"name": "r²SCAN, from the harmonic vibrations at Γ and the Born charges", "program": "dft", "known_error": "In our tests of r²SCAN on 200 measured infrared and Raman lines of 41 crystals, half of the frequencies were within 1.6% and nine in ten within 7%, soft ones worst, but no intensity was compared with a measurement."}, "notes": ["By symmetry, the optical modes are 20A + 19B, seen in both Raman and infrared spectra.", "Only a few kinds of bond are examined in naming a mode's motion, so it may also stretch others.", "The lines are at their harmonic, transverse frequencies. Stability away from Γ wasn't calculated. Intensities are areas, averaged over directions and for a mole of the formula as it's written. A relative one has the largest as 100. Brackets give the direction of the field that is absorbed. Only the main shares of the kinetic energy are given.", "The remaining notes are on the crystal's structure and ground state.", "The gap in r²SCAN is typically 20 to 30% too narrow, by our tests."], "caution": "Some of these results are doubtful; see the notes after them.", "values": {"infrared_active_lines": 39, "strongest_line_cm-1": 563, "its_intensity_km_per_mol": 483, "total_intensity_km_per_mol": 2347, "highest_polar_longitudinal_frequency_cm-1": 594, "lines": [{"frequency_cm-1": 71, "symmetry": "A (∥ b)", "relative_intensity": 3, "raman_active": true, "kinetic_energy": "K 87%"}, {"frequency_cm-1": 73, "symmetry": "B (⊥ b)", "relative_intensity": 4, "raman_active": true, "kinetic_energy": "K 87%"}, {"frequency_cm-1": 78, "symmetry": "A (∥ b)", "relative_intensity": 2, "raman_active": true, "kinetic_energy": "K 82%"}, {"frequency_cm-1": 82, "symmetry": "B (⊥ b)", "relative_intensity": 0, "raman_active": true, "kinetic_energy": "K 84%"}, {"frequency_cm-1": 99, "symmetry": "A (∥ b)", "relative_intensity": 0, "raman_active": true, "kinetic_energy": "Y 38%, S 32%, K 26%"}, {"frequency_cm-1": 102, "symmetry": "A (∥ b)", "relative_intensity": 0, "raman_active": true, "kinetic_energy": "S 39%, Y 32%, K 19%"}, {"frequency_cm-1": 103, "symmetry": "B (⊥ b)", "relative_intensity": 1, "raman_active": true, "kinetic_energy": "S 52%, Y 32%"}, {"frequency_cm-1": 108, "symmetry": "A (∥ b)", "relative_intensity": 21, "raman_active": true, "kinetic_energy": "S 64%, Y 30%"}, {"frequency_cm-1": 116, "symmetry": "A (∥ b)", "relative_intensity": 0, "raman_active": true, "kinetic_energy": "Y 45%, K 29%, S 22%"}, {"frequency_cm-1": 119, "symmetry": "B (⊥ b)", "relative_intensity": 3, "raman_active": true, "kinetic_energy": "Y 45%, S 40%, K 15%"}, {"frequency_cm-1": 122, "symmetry": "A (∥ b)", "relative_intensity": 0, "raman_active": true, "kinetic_energy": "S 67%, K 30%", "motion": "turns SiS₄ groups"}, {"frequency_cm-1": 128, "symmetry": "B (⊥ b)", "relative_intensity": 20, "raman_active": true, "kinetic_energy": "K 79%"}, {"frequency_cm-1": 142, "symmetry": "B (⊥ b)", "relative_intensity": 0, "raman_active": true, "kinetic_energy": "S 81%"}, {"frequency_cm-1": 151, "symmetry": "A (∥ b)", "relative_intensity": 0, "raman_active": true, "kinetic_energy": "S 69%, Si 20%", "motion": "shifts SiS₄ groups"}, {"frequency_cm-1": 153, "symmetry": "B (⊥ b)", "relative_intensity": 2, "raman_active": true, "kinetic_energy": "S 97%", "motion": "turns SiS₄ groups"}, {"frequency_cm-1": 161, "symmetry": "A (∥ b)", "relative_intensity": 6, "raman_active": true, "kinetic_energy": "S 67%, Y 23%", "motion": "stretches Y–S"}, {"frequency_cm-1": 169, "symmetry": "B (⊥ b)", "relative_intensity": 32, "raman_active": true, "kinetic_energy": "Y 50%, S 31%, Si 18%"}, {"frequency_cm-1": 180, "symmetry": "A (∥ b)", "relative_intensity": 22, "raman_active": true, "kinetic_energy": "S 72%, Y 20%", "motion": "stretches Y–S"}, {"frequency_cm-1": 184, "symmetry": "B (⊥ b)", "relative_intensity": 50, "raman_active": true, "kinetic_energy": "Y 54%, S 32%", "motion": "stretches Y–S"}, {"frequency_cm-1": 188, "symmetry": "B (⊥ b)", "relative_intensity": 0, "raman_active": true, "kinetic_energy": "S 98%", "motion": "turns SiS₄ groups"}, {"frequency_cm-1": 190, "symmetry": "A (∥ b)", "relative_intensity": 0, "raman_active": true, "kinetic_energy": "S 58%, Y 32%", "motion": "stretches Y–S"}, {"frequency_cm-1": 206, "symmetry": "A (∥ b)", "relative_intensity": 0, "raman_active": true, "kinetic_energy": "S 87%", "motion": "stretches Y–S"}, {"frequency_cm-1": 223, "symmetry": "B (⊥ b)", "relative_intensity": 3, "raman_active": true, "kinetic_energy": "S 93%", "motion": "bends SiS₄ groups"}, {"frequency_cm-1": 226, "symmetry": "A (∥ b)", "relative_intensity": 12, "raman_active": true, "kinetic_energy": "S 87%", "motion": "bends SiS₄ groups"}, {"frequency_cm-1": 242, "symmetry": "B (⊥ b)", "relative_intensity": 0, "raman_active": true, "kinetic_energy": "S 86%", "motion": "bends SiS₄ groups"}, {"frequency_cm-1": 251, "symmetry": "A (∥ b)", "relative_intensity": 9, "raman_active": true, "kinetic_energy": "S 91%", "motion": "bends SiS₄ groups"}, {"frequency_cm-1": 268, "symmetry": "B (⊥ b)", "relative_intensity": 6, "raman_active": true, "kinetic_energy": "S 90%", "motion": "bends SiS₄ groups"}, {"frequency_cm-1": 276, "symmetry": "B (⊥ b)", "relative_intensity": 31, "raman_active": true, "kinetic_energy": "S 86%", "motion": "bends SiS₄ groups"}, {"frequency_cm-1": 277, "symmetry": "A (∥ b)", "relative_intensity": 5, "raman_active": true, "kinetic_energy": "S 89%", "motion": "bends SiS₄ groups"}, {"frequency_cm-1": 294, "symmetry": "A (∥ b)", "relative_intensity": 0, "raman_active": true, "kinetic_energy": "S 88%", "motion": "bends SiS₄ groups"}, {"frequency_cm-1": 302, "symmetry": "B (⊥ b)", "relative_intensity": 14, "raman_active": true, "kinetic_energy": "S 86%", "motion": "bends SiS₄ groups"}, {"frequency_cm-1": 408, "symmetry": "A (∥ b)", "relative_intensity": 0, "raman_active": true, "kinetic_energy": "S 100%", "motion": "stretches Si–S symmetrically"}, {"frequency_cm-1": 411, "symmetry": "B (⊥ b)", "relative_intensity": 0, "raman_active": true, "kinetic_energy": "S 100%", "motion": "stretches Si–S symmetrically"}, {"frequency_cm-1": 505, "symmetry": "A (∥ b)", "relative_intensity": 81, "raman_active": true, "kinetic_energy": "Si 61%, S 39%", "motion": "stretches Si–S antisymmetrically"}, {"frequency_cm-1": 509, "symmetry": "B (⊥ b)", "relative_intensity": 4, "raman_active": true, "kinetic_energy": "Si 61%, S 38%", "motion": "stretches Si–S antisymmetrically"}, {"frequency_cm-1": 537, "symmetry": "A (∥ b)", "relative_intensity": 6, "raman_active": true, "kinetic_energy": "Si 62%, S 37%", "motion": "stretches Si–S antisymmetrically"}, {"frequency_cm-1": 544, "symmetry": "B (⊥ b)", "relative_intensity": 44, "raman_active": true, "kinetic_energy": "Si 62%, S 37%", "motion": "stretches Si–S antisymmetrically"}, {"frequency_cm-1": 563, "symmetry": "B (⊥ b)", "relative_intensity": 100, "raman_active": true, "kinetic_energy": "Si 66%, S 34%", "motion": "stretches Si–S antisymmetrically"}, {"frequency_cm-1": 565, "symmetry": "A (∥ b)", "relative_intensity": 0, "raman_active": true, "kinetic_energy": "Si 66%, S 33%", "motion": "stretches Si–S antisymmetrically"}]}, "structure": {"cell": {"a": 6.408, "b": 6.622, "c": 8.594, "beta": 107.49}, "sites": [["K", "2a", 0.232, 0, 0.4353], ["Y", "2a", 0.2702, 0.0217, 0.9499], ["Si", "2a", 0.2785, 0.4846, 0.1751], ["S", "2a", 0.0791, 0.4311, 0.9324], ["S", "2a", 0.0816, 0.4856, 0.3308], ["S", "2a", 0.4759, 0.7489, 0.2018], ["S", "2a", 0.4814, 0.7526, 0.7783]], "relaxed_in": "r²SCAN", "starting_structure": "a calculated one from the Materials Project"}, "ground_state": {"method": "r²SCAN", "program": "dft", "energy_above_hull_meV_per_atom": 0, "magnetic_order": "none"}, "notes_on_the_results": {"notes": ["The second strongest line, at 505 cm⁻¹, is 81% as strong as the strongest, so a small error could make them change places.", "The Born charges, as means over directions and each element's atoms, are 1.35 for K, 3.30 for Y, 2.32 for Si and −1.74 for S. A line's dipole needn't follow from the mean Born charges, since their principal values run from 1.13 to 1.74 for K, from 2.10 to 4.25 for Y, from 1.44 to 3.05 for Si and from −2.46 to −1.04 for S."]}, "run_times": {"this_property": ["r²SCAN DFPT Γ-point phonons, permittivity and Born charges with their ground state (14 atoms, 30 k-points, further k-points of its own for the field's response): 45 s on 16 vCPUs (AMD EPYC)."]}}